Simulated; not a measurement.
{"formula": "YScRhPt", "space_group": "P4mm", "property": "orbital make-up of the electronic states", "method": {"name": "r²SCAN, with Löwdin's projections of the states", "program": "our DFT code", "known_error": "In our tests on 61 crystals, our DFT code and VASP agreed within 0.05 eV on a centre and 1 point on a share nine times in ten, but another choice of orbitals often changes a share by 10 to 60% of itself, and typically moves a centre by 0.1 eV, or by 0.3 for an early metal's d and 0.7 for a metal's p."}, "notes": ["Our DFT code projects the states on free atoms' orbitals, made orthogonal by Löwdin's method, and our own script averages over energy, so counts and shares are approximate.", "A shell's centre is the mean energy of the middle 80% of its filled states, over all its element's atoms, and its marks are the means around their 10% and 90% points. Its count includes its share of the bonds, so a formally empty shell has one too.", "Energies are from the Fermi level, and states are counted down to −12 eV, or −17 for Y 4d and Sc 3d. A shell may have gaps between its marks, so its centre is a mean and needn't be a level. Weight in a distant band can pull a mark far out, and the centre too.", "Densities of states are of both spins, and are converged to about 5%, except beside narrow peaks and in dips. Those at the Fermi level are averaged over about 0.1 eV, so beside a steep edge they take in its tail.", "The rest of the states lies in shells that aren't named, such as most elements' outer s, or in no orbital, as between the atoms. Most metals' empty p shells aren't projected on, so their neighbours' counts and shares take in part of that weight.", "The d shells of Y and Sc are wide enough to take in part of the neighbours' states, so their weight in the filled states and at the Fermi level can be too high.", "These states are calculated without spin–orbit coupling, which would split Pt 5d."], "structure": {"cell": {"a": 3.324, "c": 6.808}, "sites": [["Y", "1a", 0, 0, 0], ["Sc", "1a", 0, 0, 0.4933], ["Rh", "1b", 0.5, 0.5, 0.2687], ["Pt", "1b", 0.5, 0.5, 0.7251]], "relaxed_in": "r²SCAN", "starting_structure": "a calculated one from the Alexandria database"}, "values": {"filled_shells": {"Y 4d": {"electrons_per_atom": 2.1, "centre_eV": -2.87, "lower_mark_eV": -4.8, "upper_mark_eV": -0.6}, "Sc 3d": {"electrons_per_atom": 1.7, "centre_eV": -2.87, "lower_mark_eV": -4.7, "upper_mark_eV": -0.6}, "Rh 4d": {"electrons_per_atom": 8.4, "centre_eV": -2.7, "lower_mark_eV": -3.9, "upper_mark_eV": -1.7}, "Pt 5d": {"electrons_per_atom": 9.0, "centre_eV": -3.7, "lower_mark_eV": -4.7, "upper_mark_eV": -2.1}}, "states_at_the_fermi_level_per_eV_per_atom": 0.5, "mean_states_per_eV_per_atom_in_ranges_from_the_fermi_level": {"−1.5 to 0 eV": 0.4, "−0.3 to 0 eV": 0.47, "0 to 0.3 eV": 0.6, "0 to 1.5 eV": 0.81}, "shares_at_the_fermi_level_percent": {"Rh 4d": 23, "Sc 3d": 21, "Y 4d": 19, "Pt 5d": 10, "the rest": 26}, "states_at_the_fermi_level_per_eV_per_atom_of_its_element": {"Y 4d": 0.38, "Sc 3d": 0.42, "Rh 4d": 0.47, "Pt 5d": 0.2}}, "ground_state": {"method": "r²SCAN", "program": "our DFT code", "energy_above_hull_meV_per_atom": 104, "magnetic_order": "none"}, "notes_on_the_results": {"notes": ["Within 1.5 eV of the Fermi level the density of states, per eV and atom and averaged over about 0.1 eV, is highest (1.02) at the upper end of that range. Within 1.5 eV of the Fermi level it is lowest (0.20) at −0.65 eV."]}, "run_times": {"this_property": ["Our DFT code, r²SCAN single point with density of states (4 atoms, 605 k-points, 4,000-point k-mesh for the density of states): 97 s on 4 vCPUs (Intel Xeon)."]}}